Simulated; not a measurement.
{"formula": "Ga5O7(OH)", "space_group": "P6_3mc", "property": "dielectric response", "method": {"name": "r²SCAN perturbation theory, at 0 K", "program": "dft"}, "notes": ["Harmonic stretches of bonds to H lie several per cent above the real ones.", "Any group that turns in the real crystal, and would add to the static permittivity, is held here in one orientation.", "The indices and the reflectance, at normal incidence, hold well below the gap and above the vibrations, and the polarisability is by Clausius and Mossotti's relation. A single permittivity is a mean over directions, and the single index and the reflectance follow from the mean electronic permittivity. The principal indices are listed lowest first, and the birefringence is their spread.", "Tensors have x along a and y in the plane of a and b, and a Born tensor is that of the atom at its site's listed position, with a row for each direction of the field. An element's sites are numbered in the structure's order.", "The listed frequencies are harmonic, at Γ and transverse, with each degenerate set given once. Stability away from Γ wasn't calculated.", "The static permittivity is for a cell that keeps its shape, so it leaves out any part from a piezoelectric strain.", "The remaining notes are on the crystal's structure and ground state.", "The gap in r²SCAN is typically 20 to 30% too narrow, by our tests."], "values": {"static_permittivity": 11.5, "electronic_permittivity": 3.78, "ionic_permittivity": 7.69, "refractive_index": 1.94, "principal_refractive_indices": [1.911, 1.961, 1.961], "birefringence": 0.05, "reflectance_below_the_gap": 0.103, "electronic_polarisability_Å3_per_formula_unit": 15.3, "static_permittivity_tensor": [[11.0, 0, 0], [0, 11.0, 0], [0, 0, 12.4]], "electronic_permittivity_tensor": [[3.85, 0, 0], [0, 3.85, 0], [0, 0, 3.65]], "born_charges_e": [{"site": "Ga1", "mean": 3.08, "tensor": [[3.04, 0, 0], [0, 3.04, 0], [0, 0, 3.16]]}, {"site": "Ga2", "mean": 3.38, "tensor": [[3.28, 0, 0], [0, 3.28, 0], [0, 0, 3.59]]}, {"site": "Ga3", "mean": 3.14, "tensor": [[3.31, 0.02, -0.06], [0.02, 3.33, 0.03], [-0.18, 0.11, 2.79]]}, {"site": "O1", "mean": -1.76, "tensor": [[-1.67, 0, 0], [0, -1.67, 0], [0, 0, -1.94]]}, {"site": "O2", "mean": -2.2, "tensor": [[-2.03, 0, 0], [0, -2.03, 0], [0, 0, -2.55]]}, {"site": "O3", "mean": -2.05, "tensor": [[-2.2, 0.06, -0.37], [0.06, -2.12, 0.21], [-0.33, 0.19, -1.83]]}, {"site": "O4", "mean": -2.14, "tensor": [[-2.35, 0.27, 0.07], [0.27, -2.03, -0.04], [0.1, -0.06, -2.04]]}, {"site": "H", "mean": 0.65, "tensor": [[0.47, 0, 0], [0, 0.47, 0], [0, 0, 0.99]]}], "infrared_active_frequencies_cm-1": [147, 185, 193, 199, 240, 283, 312, 338, 345, 390, 394, 439, 465, 469, 523, 561, 592, 596, 646, 718, 735, 752, 3546], "permittivity_that_each_adds": [0.14, 0.0, 0.03, 0.07, 1.64, 0.42, 0.53, 0.57, 1.28, 0.11, 0.23, 1.74, 0.23, 0.02, 0.09, 0.01, 0.29, 0.05, 0.0, 0.04, 0.01, 0.16, 0.01], "other_optical_frequencies_cm-1": [87, 138, 139, 143, 165, 168, 190, 217, 231, 253, 329, 334, 349, 354, 357, 412, 420, 451, 454, 502, 510, 519, 575, 582, 589, 644, 666, 711, 751, 760, 3564], "highest_polar_longitudinal_frequency_cm-1": 3562}, "structure": {"cell": {"a": 5.824, "c": 9.063}, "sites": [["Ga", "2b", "1/3", "2/3", 0], ["Ga", "2b", "1/3", "2/3", 0.3829], ["Ga", "6c", 0.1661, 0.8339, 0.6795], ["O", "2a", 0, 0, 0.0579], ["O", "2b", "1/3", "2/3", 0.7912], ["O", "6c", 0.165, 0.835, 0.2826], ["O", "6c", 0.4849, 0.5151, 0.5433], ["H", "2a", 0, 0, 0.4502]], "relaxed_in": "r²SCAN", "starting_structure": "a calculated one from the Materials Cloud three-dimensional crystals database, as copied in the data set Massive Atomic Diversity"}, "ground_state": {"method": "r²SCAN", "program": "dft", "energy_above_hull_meV_per_atom": 10, "magnetic_order": "none"}, "notes_on_the_results": {"notes": ["Of the 7.69 that the ions add to the mean permittivity, 1.74 comes from the vibration at 439 cm⁻¹ (kinetic energy 83% O and 17% Ga), 1.64 from that at 240 cm⁻¹ (64% Ga and 35% O) and 1.28 from that at 345 cm⁻¹ (78% O and 19% Ga). The lowest vibration that adds 0.1 or more is at 147 cm⁻¹ (78% Ga and 21% O), and adds 0.14. The polar vibrations' mean frequency, weighted by what each adds and taken over inverse squares, is 313 cm⁻¹.", "The lowest optical vibration's kinetic energy is 76% Ga and 24% O, and the highest one's 94% H."], "on_the_method": {"known_error": "In our tests against measurements, in r²SCAN, electronic permittivities of main-group and closed-shell compounds were typically 4% too high (65 crystals), and static ones under 20 were 4% off (85, mostly measured at room temperature), but no tested crystal was molecular or hydrogen-bonded."}}, "run_times": {"this_property": ["r²SCAN DFPT Γ-point phonons, permittivity and Born charges with their ground state (28 atoms, 48 k-points, further k-points of its own for the field's response): 63 s on 16 vCPUs (AMD EPYC)."]}}